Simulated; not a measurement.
{"formula": "C6H15N3OP2", "space_group": "P-3", "property": "refractive index and optical absorption", "method": {"name": "r²SCAN+rVV10 by independent particles, moved to HSE06's gap, without excitons, local fields, phonons or spin–orbit coupling", "program": "dft", "known_error": "In our tests on three crystals of molecules or rare-gas atoms the refractive index was 6 to 9% too high, partly because their relaxed cells are denser than the measured ones."}, "notes": ["The onsets rest on HSE06's gap, which is too narrow in such crystals, and leave out excitons, which lower a real edge and so take back much of that error, or reverse it. In our two tests, that gap lay 0.3 and 0.4 eV above the measured edge of absorption.", "The remaining notes are on the crystal's structure and ground state.", "In a crystal of molecules, the gap in r²SCAN+rVV10 was typically 35 to 45% narrower than by G₀W₀ in our tests."], "structure": {"cell": {"a": 7.188, "c": 10.437}, "sites": [["C", "6g", 0.0369, 0.327, 0.1604], ["C", "6g", 0.2068, 0.8022, 0.6528], ["H", "6g", 0.0381, 0.356, 0.0576], ["H", "6g", 0.0489, 0.739, 0.6074], ["H", "6g", 0.0244, 0.3266, 0.6337], ["H", "6g", 0.0897, 0.2099, 0.1749], ["H", "6g", 0.1539, 0.4778, 0.2065], ["P", "2d", "1/3", "2/3", 0.5752], ["P", "2d", "1/3", "2/3", 0.8651], ["O", "2d", "1/3", "2/3", 0.432], ["N", "6g", 0.1801, 0.7546, 0.7905]], "relaxed_in": "r²SCAN+rVV10", "starting_structure": "a measured one from the Crystallography Open Database"}, "values": {"refractive_index_at_long_wavelengths": 1.68, "electronic_permittivity": 2.83, "refractive_index_at_589_nm": 1.7, "refractive_index_at_589_nm_by_polarisation": {"across c": 1.69, "along c": 1.72}, "birefringence_at_long_wavelengths": 0.029, "birefringence_at_589_nm": 0.03, "abbe_number": 47, "onset_of_direct_absorption_at_1_per_μm_eV": 5.58, "onset_above_band_gap_eV": 0.05, "onset_of_direct_absorption_at_10_per_μm_eV": 5.78, "direct_absorption_at_589_nm_per_μm": 0, "efficiency_of_an_ideal_solar_cell_0.5_μm_thick_by_direct_absorption_percent": 0.0}, "ground_state": {"method": "r²SCAN+rVV10", "program": "dft", "energy_above_hull_meV_per_atom": 193, "magnetic_order": "none"}, "notes_on_the_results": {"notes": ["Every transition is moved up by 1.00 eV, which makes the least direct gap 5.55 eV, as in HSE06. That is also its band gap, to within 0.02 eV.", "The transition across r²SCAN+rVV10's least direct gap, at A, is forbidden or nearly so: its Kane energy 2|p|²/m is under 0.01 eV. The first transition at that point whose mean Kane energy is 1 eV or more lies 0.75 eV higher.", "Some polarisation reaches 1 per μm at 5.55 eV, and at 5.70 eV all of them do, a spread of 0.15 eV. By axis, it is first reached at 5.70 eV across c and 5.55 eV along c.", "Up to 13 eV, the mean ε₂, smoothed by 0.1 eV, has peaks of 1.1 at 6.3 eV, 2.2 at 8.1 eV and 3.4 at 11.2 eV.", "The remaining notes are on the crystal's structure and ground state.", "Its volume ends 7% smaller than in the measured structure from which it began. The calculation leaves out thermal and zero-point expansion."]}, "run_times": {"this_property": ["HSE06 single point with band energies (54 atoms, 18 k-points, bands at 3 k-points): 16 s on 16 vCPUs (AMD EPYC).", "r²SCAN+rVV10 single point with independent-particle optics (54 atoms, 36 k-points, 191 bands, k·p interpolation between the k-points): 18 s on 16 vCPUs (AMD EPYC).", "r²SCAN+rVV10 single point with independent-particle optics (54 atoms, 36 k-points, 1 k-point for the optics, 84 empty bands): 14 s on 16 vCPUs (AMD EPYC).", "Together these used 13 vCPU-minutes."]}}